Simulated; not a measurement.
{"formula": "BaEu6H2Si3B6O26", "space_group": "P6mm", "property": "electric field gradients and quadrupole couplings", "method": {"name": "r²SCAN", "program": "dft", "known_error": "In our tests on 74 crystals, none a known magnet or with a U, 83 quadrupole couplings lay typically 10% from the measured ones, but small ones can be far off, and in four salts with nearly degenerate d orbitals Fe's Mössbauer splittings were mostly 1.6 to 3 times too large."}, "notes": ["The gradients are for atoms at rest. Vzz is the tensor's principal value of largest size. A coupling is the size of eQVzz/h, for the isotope's tabulated quadrupole moment Q (Stone, IAEA, INDC(NDS)-0833, 2021). A site's number counts its element's sites in the structure's order.", "Spin–orbit coupling is left out, which can move the gradients at and beside Eu. In our tests it moved some heavy elements' by next to nothing, and Bi's in Bi₂Se₃ by over half.", "The gradients are those of the magnetic state, whose order, uneven filling of the orbitals or slight distortion can give a site a gradient or an asymmetry that the structure's symmetry forbids. Where it makes a site's atoms differ, the largest is given. An NQR line leaves out the hyperfine field of that order, which would split it.", "Our tests had no ²H. Where water or a CH₃, NH₃ or NH₄ group turns, a measured coupling is an average, and can be far smaller.", "The remaining notes are on the crystal's structure and ground state.", "r²SCAN puts Eu's filled 4f levels too high, which narrows the gap of a compound of divalent Eu or closes it, and its volume can be 5% too small. It also binds trivalent Eu too weakly, by about 0.6 eV for each Eu atom beyond its usual error, in our test against measurement.", "Beside the open 4f shell of trivalent Ce, Eu or Yb, the gap in r²SCAN usually opens at the 4f levels, and was 4 to 8 times too narrow in our tests on five oxides.", "r²SCAN can choose the wrong magnetic order, or give one to a crystal that really has none."], "caution": "Some of these results are doubtful; see the notes after them.", "structure": {"cell": {"a": 10.789, "c": 4.747}, "sites": [["Ba", "1a", 0, 0, 0.0089], ["Eu", "6e", 0.2156, 0.7844, 0.0136], ["H", "2b", "1/3", "2/3", 0.4401], ["Si", "3c", 0.5, 0, 0.5693], ["B", "6d", 0.2501, 0, 0.4991], ["O", "2b", "1/3", "2/3", 0.2354], ["O", "6d", 0.2614, 0, 0.7959], ["O", "6d", 0.3797, 0, 0.3523], ["O", "6e", 0.1262, 0.8738, 0.378], ["O", "6e", 0.4281, 0.5719, 0.7596]], "relaxed_in": "r²SCAN", "starting_structure": "a measured one from the Crystallography Open Database"}, "values": {"sites": {"Ba": {"Vzz_1e21_V_per_m2": 14.0, "asymmetry": 0.0, "isotope": "137Ba", "quadrupole_coupling_size_MHz": 79.7, "highest_NQR_line_MHz": 39.9}, "Eu": {"Vzz_1e21_V_per_m2": null}, "H": {"Vzz_1e21_V_per_m2": 4.0, "asymmetry": 0.0, "isotope": "2H", "quadrupole_coupling_size_MHz": 0.276, "highest_NQR_line_MHz": 0.207}, "Si": {"Vzz_1e21_V_per_m2": 1.97, "asymmetry": 0.92}, "B": {"Vzz_1e21_V_per_m2": 0.73, "asymmetry": 1.0, "isotope": "11B", "quadrupole_coupling_size_MHz": 0.718, "highest_NQR_line_MHz": 0.414}, "O1": {"Vzz_1e21_V_per_m2": 10.2, "asymmetry": 0.0, "isotope": "17O", "quadrupole_coupling_size_MHz": 6.31, "highest_NQR_line_MHz": 1.89}, "O2": {"Vzz_1e21_V_per_m2": 5.66, "asymmetry": 0.41, "isotope": "17O", "quadrupole_coupling_size_MHz": 3.5, "highest_NQR_line_MHz": 1.02}, "O3": {"Vzz_1e21_V_per_m2": 5.99, "asymmetry": 0.72, "isotope": "17O", "quadrupole_coupling_size_MHz": 3.7, "highest_NQR_line_MHz": 1.03}, "O4": {"Vzz_1e21_V_per_m2": 8.86, "asymmetry": 0.47, "isotope": "17O", "quadrupole_coupling_size_MHz": 5.48, "highest_NQR_line_MHz": 1.58}, "O5": {"Vzz_1e21_V_per_m2": 3.97, "asymmetry": 0.73, "isotope": "17O", "quadrupole_coupling_size_MHz": 2.46, "highest_NQR_line_MHz": 0.681}}}, "ground_state": {"method": "r²SCAN", "program": "dft", "energy_above_hull_meV_per_atom": 0, "magnetic_order": "ferromagnetic", "kind_of_order_is_decided_in_this_method": false}, "notes_on_the_results": {"notes": ["In 10²¹ V/m², Vzz comes out as −16.3 (asymmetry 0.66) at Eu. That isn't given as a value, since the f shell isn't half full, and this calculation can't be relied on for which of its orbitals are filled.", "By Löwdin's projections, B's p orbital along the axis of Vzz holds 0.58 electrons, and the two across it 0.61 each on average. These counts move charge from anions to cations, so they compare only between sites with like neighbours, and to about 0.03 electron. In our tests an imbalance of under 0.2 electron followed the gradient poorly.", "Where the asymmetry is near 1, Vzz's sign and axis say little.", "The remaining notes are on the crystal's structure and ground state.", "Its Eu has a moment of about 6 μB, which marks it as trivalent, or nearly so. The real trivalent ion has no moment in its ground state, since its orbital moment, which is left out here, cancels its spin. r²SCAN also puts its one empty majority-spin 4f level at or just above the Fermi level, which closes any real gap or makes it far too narrow.", "The magnetic order is undecided, since the lowest states are too close to rank with confidence.", "The gap depends on the order: in r²SCAN and on the same k-points, another state, with opposed spins and no net moment, has a gap that is 0.07 eV wider."]}, "run_times": {"this_property": ["r²SCAN single point with electric field gradients (44 atoms, 128 k-points, spin-polarised): 2.5 min on 16 vCPUs (AMD EPYC).", "r²SCAN single point (44 atoms, 128 k-points, spin-polarised): 3.3 min on 16 vCPUs (AMD EPYC).", "Together these used 92 vCPU-minutes."]}}